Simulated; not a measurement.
{"formula": "BaAg2SnS4", "space_group": "I222", "property": "Seebeck coefficient against doping and temperature", "of": {"carriers": "holes"}, "method": {"name": "Boltzmann equation at a constant relaxation time, on HSE06's bands with spin–orbit coupling, as our own script fitted them to its levels and r²SCAN's", "program": "The DFT code and BoltzTraP2 26.3.1", "known_error": "In our tests on 16 doped crystals with gaps under 1 eV in r²SCAN, it missed 66 measured coefficients by 20 μV/K in the median, and nine in ten by under 70."}, "notes": ["BoltzTraP2 interpolated the bands from 151 k-points that symmetry leaves distinct, and misses further points near the edges by about 1 meV.", "Each mass is that of one parabolic band with as many holes and the same conductivity or Seebeck coefficient.", "The values without an axis are for grains of all orientations side by side.", "While one sign of carrier conducts, the coefficient depends on how the relaxation time changes with energy, and not on its length. The second set of values has scattering in proportion to the density of states, which in doped crystals missed measurements by more, nearly always falling short, and sometimes had the wrong sign.", "The highest power factor is sought among the dopings of 10¹⁷ to 10²¹ per cm³ that give the coefficient the carriers' own sign, and leave the Fermi level within 0.5 eV of the gap.", "Doping only moves the Fermi level in the static crystal's bands, which is crude at 10²¹ per cm³. Phonon drag and polarons are left out, and whether the crystal can be so doped or so heated isn't calculated.", "The remaining notes are on the crystal's structure and ground state.", "r²SCAN puts Cu's and Ag's filled d levels too high, so such a compound's gap is typically 0.6 to 1.1 eV too narrow, and can close."], "caution": "Some of these results are doubtful; see the notes after them.", "structure": {"cell": {"a": 6.862, "b": 7.232, "c": 8.188}, "sites": [["Ag", "4i", 0, 0, 0.3134], ["Ba", "2b", 0.5, 0, 0], ["Sn", "2d", 0, 0.5, 0], ["S", "8k", 0.2031, 0.3088, 0.1701]], "relaxed_in": "r²SCAN", "starting_structure": "a measured one from the Crystallography Open Database"}, "values": {"net_doping_per_cm3": [1e+18, 1e+19, 1e+20, 1e+21], "seebeck_coefficient_microvolt_per_K": {"300 K": [397, 207, 66, null], "600 K": [489, 294, 122, null], "900 K": [544, 347, 165, null]}, "seebeck_coefficient_with_scattering_by_density_of_states_microvolt_per_K": {"300 K": [346, 162, 39, null], "600 K": [436, 242, 80, null], "900 K": [488, 292, 114, null]}, "seebeck_coefficient_by_axis_microvolt_per_K": {"a": {"300 K": [397, 207, 66, null], "600 K": [489, 294, 122, null], "900 K": [544, 348, 166, null]}, "b": {"300 K": [397, 208, 66, null], "600 K": [489, 294, 122, null], "900 K": [543, 347, 164, null]}, "c": {"300 K": [397, 207, 66, null], "600 K": [488, 293, 122, null], "900 K": [544, 347, 165, null]}}, "conductivity_over_relaxation_time_1e18_per_ohm_m_s": {"300 K": [0.061, 0.6, 5.6, null], "600 K": [0.057, 0.57, 5.4, null], "900 K": [0.054, 0.54, 5.1, null]}, "conductivity_over_relaxation_time_by_axis_1e18_per_ohm_m_s": {"a": {"300 K": [0.068, 0.67, 6.2, null], "600 K": [0.064, 0.64, 6.0, null], "900 K": [0.061, 0.61, 5.8, null]}, "b": {"300 K": [0.078, 0.77, 7.1, null], "600 K": [0.074, 0.73, 6.9, null], "900 K": [0.07, 0.69, 6.6, null]}, "c": {"300 K": [0.036, 0.36, 3.3, null], "600 K": [0.034, 0.34, 3.2, null], "900 K": [0.032, 0.32, 3.1, null]}}, "undoped_seebeck_coefficient_microvolt_per_K": {"900 K": -139}, "undoped_seebeck_coefficient_with_scattering_by_density_of_states_microvolt_per_K": {"900 K": -365}, "undoped_seebeck_coefficient_by_axis_microvolt_per_K": {"a": {"900 K": -247}, "b": {"900 K": 36}, "c": {"900 K": -209}}, "undoped_conductivity_over_relaxation_time_1e18_per_ohm_m_s": {"900 K": 0.00061}, "undoped_conductivity_over_relaxation_time_by_axis_1e18_per_ohm_m_s": {"a": {"900 K": 0.00079}, "b": {"900 K": 0.00065}, "c": {"900 K": 0.0004}}, "undoped_carriers_of_each_sign_per_cm3": {"900 K": 4700000000000000.0}, "fermi_level_below_the_valence_band_top_eV": {"300 K": [-0.05, 0.02, 0.15, null], "600 K": [-0.16, -0.04, 0.14, null], "900 K": [-0.3, -0.11, 0.11, null]}, "conductivity_mass_in_electron_masses": {"300 K": [0.47, 0.47, 0.51, null], "600 K": [0.49, 0.49, 0.52, null], "900 K": [0.52, 0.52, 0.55, null]}, "seebeck_mass_in_electron_masses": {"300 K": [0.47, 0.47, 0.49, null], "600 K": [0.48, 0.48, 0.5, null], "900 K": [0.49, 0.49, 0.5, null]}, "highest_power_factor_over_relaxation_time_1e10_W_per_m_K2_s": {"300 K": 2.9, "600 K": 8.0, "900 K": 14}, "doping_at_that_power_factor_per_cm3": {"300 K": 3e+19, "600 K": 8e+19, "900 K": 1e+20}, "seebeck_coefficient_at_that_power_factor_microvolt_per_K": {"300 K": 131, "600 K": 136, "900 K": 139}, "gap_of_these_bands_eV": 1.38}, "ground_state": {"method": "r²SCAN", "program": "dft", "energy_above_hull_meV_per_atom": 0, "magnetic_order": "none"}, "notes_on_the_results": {"notes": ["The bands are r²SCAN's, corrected by a fit to HSE06's own levels at 41 k-points. Near the edges the fit misses a point that is left out of it by about 1 meV, on average.", "The bands have a gap of 1.38 eV, against a gap of 0.81 eV in r²SCAN with spin–orbit coupling.", "Within 0.3 eV of their top, the valence bands have maxima at the zone-boundary point k = (0, 0, 1) (one valley). Here k is in the reciprocal axes of the conventional cell. Valleys with a barrier of under 15 meV between them count as one.", "The undoped values hang on the gap, and the coefficient above all on the assumption that electrons and holes have the same relaxation time. At 900 K they hold only for a perfect crystal, since a real one's defects can outnumber so few carriers. At 300 and 600 K the gap is too wide for the sums to give them.", "A null Seebeck coefficient at one doping is where the Fermi level would lie over 0.5 eV beyond the gap, which wasn't calculated."]}, "run_times": {"this_property": ["r²SCAN+SOC single point with band energies, 6 runs (8 atoms, 96 k-points): from 13 s (bands at 6 k-points) to 32 s (bands at 78 k-points) on 16 vCPUs (AMD EPYC), summing to 2.2 min.", "Gaussian-process model of a hybrid's correction to the bands, 3 runs: 1 s each on 4 vCPUs (AMD EPYC), summing to 3 s.", "HSE06+SOC single point with band energies, 2 runs (8 atoms, 3×3×3 k-mesh, light settings): 2.7 min (bands at 15 k-points) and 3.9 min (bands at 18 k-points) on 16 vCPUs (AMD EPYC).", "BoltzTraP2, band interpolation and Boltzmann transport (8 atoms, 4 bands, 151 irreducible k-points): 4 s on 4 vCPUs (AMD EPYC).", "BoltzTraP2, band interpolation and search for valleys (8 atoms, 4 bands, 151 irreducible k-points): 2 s on 4 vCPUs (AMD EPYC).", "Together these used 2.4 vCPU-hours."]}}